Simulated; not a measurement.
{"formula": "Cu4SnS4", "space_group": "P2_1/c", "property": "relaxed structure and formation energy", "method": {"name": "r²SCAN", "program": "dft", "known_error": "On compounds other than oxides and halides in our tests, it missed measured formation enthalpies by 0.06 eV per atom and volumes by 1.6% on average. Its competing phases and elements may have used any of our builds. Put on one zero, their energies agreed within 0.13 meV per atom in nine of ten, but about one magnetic run in fifty ended in another state."}, "notes": ["The values with spin–orbit coupling rest on a further run, with no atom moved. All the others leave it out.", "The hull is built from a list of measured and predicted phases of these elements, in the same method. Most of those were relaxed by a learned potential and then loosely by DFT, which in a few left the potential's cell as it was.", "In our tests the cohesive energies of 22 transition metals missed by 0.4 eV per atom on average, and a compound carries its elements' errors in proportion.", "A label such as Cu1 counts that element's sites, in the structure's order.", "The formation energy is relative to fcc Cu, grey Sn and orthorhombic S₈.", "r²SCAN puts Cu's and Ag's filled d levels too high, so such a compound's gap is typically 0.6 to 1.1 eV too narrow, and can close."], "caution": "Some of these results are doubtful; see the notes after them.", "values": {"formation_energy_eV_per_atom": -0.336, "energy_above_hull_meV_per_atom": 51, "cohesive_energy_eV_per_atom": 3.74, "band_gap_eV": 0.08, "gap_is_direct": true, "least_direct_gap_eV": 0.08, "density_g_per_cm3": 4.98, "volume_Å3_per_atom": 18.57, "magnetic_order": "none", "formation_energy_with_spin_orbit_eV_per_atom": -0.334, "band_gap_with_spin_orbit_eV": 0.07, "least_direct_gap_with_spin_orbit_eV": 0.07, "dimensions_of_bonding": 3, "is_polar": false, "nearest_neighbours_Å": {"Cu–S": 2.21, "Sn–S": 2.44}, "neighbours": {"Cu1 and Cu5": "4 S at 2.26 to 2.36 Å [CuS₄ tetrahedron, angles 102 to 119°]", "Cu2": "3 S (1 at 2.23, 1 at 2.26 and 1 at 2.29 Å) and 1 Cu at 2.54 Å [CuS₃, flat, with angles of 118 and 124°]", "Cu3": "4 S at 2.26 to 2.38 Å and 1 Cu at 2.61 Å [CuS₄ tetrahedron, angles 102 to 114°]", "Cu4": "4 S (2 at 2.25, 1 at 2.28 and 1 at 3.11 Å) and 1 Cu at 2.68 Å [CuS₃ trigonal plane; 1 more S at 3.51 Å]", "Cu6": "3 S (1 at 2.21, 1 at 2.29 and 1 at 2.43 Å) and 3 Cu (1 at 2.61, 1 at 2.65 and 1 at 2.68 Å)", "Cu7": "3 S (1 at 2.24, 1 at 2.25 and 1 at 2.34 Å) and 3 Cu (1 at 2.54, 1 at 2.65 and 1 at 2.93 Å)", "Cu8": "3 S (1 at 2.22, 1 at 2.25 and 1 at 2.26 Å) and 2 Cu at 2.65 Å [CuS₃ trigonal plane; 1 more S at 3.02 Å]", "Sn1 and Sn2": "4 S at 2.44 to 2.49 Å [SnS₄ tetrahedron, angles 103 to 116°]", "S1": "4 Cu (3 at 2.26 to 2.30 and 1 at 3.11 Å) and 1 Sn at 2.44 Å", "S2, S6 and S7": "4 Cu at 2.25 to 2.43 Å and 1 Sn at 2.47 to 2.49 Å", "S3, S5 and S8": "3 Cu at 2.21 to 2.36 Å and 1 Sn at 2.44 to 2.46 Å", "S4": "3 Cu (1 at 2.22, 1 at 2.25 and 1 at 2.26 Å) and 1 Sn at 2.49 Å"}, "shortest_distances_of_other_pairs_Å": {"Cu–Sn": 3.4}, "lowest_mixture_of_other_formulas": [{"formula": "Cu3SnS4", "space_group": "I-42m", "share_of_atoms": 0.889, "formation_energy_eV_per_atom": -0.435, "structure_is_from": "Alexandria"}, {"formula": "Cu", "share_of_atoms": 0.111}], "energy_above_that_mixture_meV_per_atom": 51}, "measured": ["Measured at 170 K: a = 10.058 Å, b = 13.489 Å, c = 10.085 Å and β = 100.84° (Choudhury et al., Journal of Solid State Chemistry, 2017; COD 1560399). The relaxed volume is 0.5% smaller. In the measured cell, the relaxed fractional coordinates put every atom within 0.26 Å of its measured place.", "Measured on Cu4SnS4 (orthorhombic room-temperature phase, Pnma): band gap 0.92 eV (powder, 300 K, diffuse reflectance spectroscopy).", "Measured on Cu4SnS4 (Pnma): band gap 0.92 eV.", "Measured: density 4.953 g/cm³ (α, monoclinic, 170 K, from X-rays).", "Measured on Cu4SnS4 (Pnma): formation enthalpy -327.7 kJ/mol, or -0.3774 eV/atom (298 K, EMF).", "Measured: volume 18.66 Å³/atom (170 K, diffraction)."], "structure": {"cell": {"a": 9.999, "b": 13.397, "c": 10.16, "beta": 100.74}, "sites": [["Cu", "4e", 0.065, 0.1585, 0.0686], ["Cu", "4e", 0.1705, 0.1439, 0.4241], ["Cu", "4e", 0.1847, 0.6577, 0.1826], ["Cu", "4e", 0.2291, 0.5888, 0.4912], ["Cu", "4e", 0.297, 0.1609, 0.8177], ["Cu", "4e", 0.336, 0.6824, 0.7195], ["Cu", "4e", 0.3846, 0.0533, 0.5368], ["Cu", "4e", 0.4192, 0.6826, 0.9832], ["Sn", "4e", 0.0538, 0.5853, 0.8129], ["Sn", "4e", 0.436, 0.0857, 0.1784], ["S", "4e", -0.006, 0.5899, 0.2438], ["S", "4e", 0.1115, 0.6776, 0.619], ["S", "4e", 0.1347, 0.1807, 0.6284], ["S", "4e", 0.2481, 0.5816, 1.0051], ["S", "4e", 0.2404, 0.0792, 0.9944], ["S", "4e", 0.3609, 0.6744, 0.3683], ["S", "4e", 0.38, 0.1773, 0.3746], ["S", "4e", 0.4849, 0.0832, 0.7497]], "relaxed_in": "r²SCAN", "before_relaxation": {"source": "a measured one from the Crystallography Open Database", "space_group": "P2_1/c", "cell": {"a": 10.058, "b": 13.489, "c": 10.085, "beta": 100.84}, "sites": [["Cu", "4e", 0.0737, 0.1623, 0.068], ["Cu", "4e", 0.1582, 0.1442, 0.414], ["Cu", "4e", 0.1821, 0.6515, 0.1793], ["Cu", "4e", 0.2088, 0.586, 0.4725], ["Cu", "4e", 0.3042, 0.1557, 0.8151], ["Cu", "4e", 0.3364, 0.6857, 0.717], ["Cu", "4e", 0.3746, 0.0546, 0.5341], ["Cu", "4e", 0.4216, 0.6861, 0.9857], ["Sn", "4e", 0.0537, 0.5885, 0.8091], ["Sn", "4e", 0.4364, 0.085, 0.1803], ["S", "4e", 0.0011, 0.5813, 0.2561], ["S", "4e", 0.1117, 0.6802, 0.6192], ["S", "4e", 0.1338, 0.1759, 0.6279], ["S", "4e", 0.2461, 0.5829, 0.9971], ["S", "4e", 0.2469, 0.0803, 0.9969], ["S", "4e", 0.3649, 0.671, 0.367], ["S", "4e", 0.3774, 0.1768, 0.37], ["S", "4e", 0.4909, 0.0798, 0.7457]]}}, "notes_on_the_results": {"notes": ["DFT reaches this structure both by itself and after a learned potential has taken the relaxation's first steps. No distortion of lower symmetry was looked for, except any that an order of spins or orbitals brings, so the crystal may be unstable against one.", "With a gap as narrow as this crystal's, r²SCAN can put the wrong valley lowest, as it does in Ge.", "Through its 3 to 4 S, each Cu shares edges with 0 to 2 Cu, and corners with 6 to 9 Cu (Cu–S–Cu 67 to 162°) and 3 to 4 Sn. Through its 4 S, each Sn shares corners with 14 Cu.", "Another structure of this formula, one from the Materials Project in space group Pnma, lies 4 meV per atom above the crystal, which counts as a tie, and its volume is about 2% smaller.", "The relaxed crystal is itself among the listed phases, and the Materials Project or the COD lists a sample in its space group.", "No lower state came from starting with parallel spins.", "The band gap is direct, at Γ.", "Spin–orbit coupling changes the gap by at most a third, and on average narrows the direct gaps by under a third of the least one, so the bands are taken not to be inverted by it. Its band edges weren't searched for again with spin–orbit coupling, so its gap with that may be too wide."]}, "run_times": {"relaxation_and_ground_state": ["The learned potential PET-MAD, first guess at the structure, which DFT may not use (72 atoms): 20 s on 4 vCPUs (Intel Xeon).", "r²SCAN single point, 2 runs (72 atoms, 8 k-points, spin-polarised): 69 s to 2.3 min each on 4 vCPUs.", "r²SCAN single point, 4 runs (72 atoms): from 30 s (36 k-points, light settings) to 81 s (36 k-points, spin-polarised, light settings) on 16 vCPUs (Intel Xeon), summing to 4.0 min.", "r²SCAN single point (72 atoms, 72 k-points): 5 s on one H100 GPU.", "r²SCAN relaxation (72 atoms, 36 k-points, 6 steps): 8 s on one H100 GPU.", "r²SCAN relaxation (72 atoms, 8 k-points, 5 steps): 2.8 min on 4 vCPUs (Intel Xeon 6975P-C).", "r²SCAN relaxation (72 atoms, 12 k-points, 2 steps): 17 s on 16 vCPUs (AMD EPYC).", "r²SCAN single point with band energies, 3 runs (72 atoms, 36 k-points): from 68 s (bands at 5 k-points) to 3.4 min (bands at 88 k-points) on 16 vCPUs (Intel Xeon), summing to 5.7 min.", "r²SCAN+SOC single point with band energies (72 atoms, 24 k-points, bands at 14 k-points): 6.3 min on 16 vCPUs (Intel Xeon).", "Together these used 4.8 vCPU-hours and 13 s of an H100."]}}